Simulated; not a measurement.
{"step": "Ta(Cp)* + H* → Ta* + CpH*", "abbreviations": {"CpH": "cyclopentadiene, C5H6", "Cp": "cyclopentadienyl, C5H5"}, "face": "Al₃Ta(110)", "about": "Part of a network of reactions for the thermal atomic layer deposition of Al3Ta on itself. The slab was cut from the crystal at rev-vdW-DF2's lattice (a = 3.846, c = 8.550 Å), and is 8.1 Å thick, with its lowest 57% of atoms held and Al outermost. In rev-vdW-DF2 it had the lowest surface energy of 23 endings of 9 low-index faces that aren't polar, each in its smallest cell, at chemical potentials midway between those of the film's equilibria with its two neighbouring solids. In rev-vdW-DF2's tests of this slab with Cl, CO and an adatom, a finer k-mesh than the energies' moved an energy of adsorption by up to 0.01 eV (0.7%), a wider cell (where the site was the same) by 0.01 eV (0.6%), and more held layers by 0.04 eV (2.3%), where the percentages are of those energies' mean size.", "method": "Plane-wave PAW DFT in our DFT code. rev-vdW-DF2 made the structures and vibrations, from starts that learned potentials proposed, and r²SCAN+rVV10, optB88-vdW and RPBE are single points on those structures. optB88-vdW is close kin to rev-vdW-DF2, so their agreement shows little, and RPBE has no dispersion, so it binds large fragments too weakly. A star marks what is adsorbed. Each fragment is alone in its cell on a clean face, where a film that grows is crowded and rough. Energies are electronic, with no zero-point energy unless they say so. The slab is Al66Ta18, with its lowest 48 atoms held, in a cell of 1.40 nm² by 27.5 Å, with a dipole correction. Its k-mesh is 2×2 shifted for structures and 3×3 for energies, which are extrapolated from a Gaussian smearing of 0.2 eV. Each energy had a search for lower electronic states. rev-vdW-DF2's also tested for a magnet, and the other methods have spin only where it found one. Wavenumbers are with the slab held still, so by the reduced mass the stretch of a bond to one of its atoms is too low, by up to about half where that atom is much the lighter. Reactants and products are each at their lowest found, and apart, from runs that aren't among those timed here. Atoms count as bonded within 1.22 times the sum of their covalent radii plus 0.1 Å, and hollows of different stacking aren't told apart.", "search": "The learned potential PET-MAD began 64 scans, and refined the lowest. Another learned potential climbed from 32 copies of the lowest tops. DFT tried 2 of the lowest paths, and a lower one may exist. Moves between sites and conformers are taken to be faster than the step. One calculator jumped between all these structures, which is the likely cause of any warning on its trajectory's energy.", "known_errors": ["Against 15 barriers of small molecules on Ru, Rh, Ir and NiAl, derived from measurements (three are those of functionals that match molecular beams, one of them RPBE), the mean absolute error was 0.41 eV (46% of the mean size) in rev-vdW-DF2, 0.50 (55%) in r²SCAN+rVV10, 0.35 (39%) in optB88-vdW and 0.16 (18%) in RPBE. On average rev-vdW-DF2 put the 7 from the gas 0.56 eV (77%) too low, the 5 splittings on the surface 0.29 eV (31%) too low and the 3 recombinations 0.28 eV (22%) too high. In rev-vdW-DF2, 29 differences between them of over 0.2 eV (0.87 on average) were 58% off, and 86% had the right sign. So rev-vdW-DF2 missed our pass mark (0.2 eV and 25%, with differences under 50% off and 85% right in sign). RPBE met it. Trends between faces are barely tested. No measured case had a halogen, a precursor or a large ligand, or was on Mo or a silicide.", "In all 26 whole reactions that were checked against tabulated enthalpies (of metal halides, carbonyls and RuO₄), all four methods put the way from the gaseous precursor to the film too far uphill, by a mean 1.6 to 1.9 eV a molecule (47% to 57% of the mean size). Their spread doesn't show this error, and how it's shared among the steps is unknown.", "A random 162 steps were searched again on PET-MAD alone, about three times as hard and from another seed. In rev-vdW-DF2 its top was over 0.1 eV lower (about 14% of a typical barrier) in 24, and that much higher in 11. Only 10 of the lower ones were converged saddles that lead to the products, and those were at most 0.5 eV lower.", "As a test of the program alone, VASP made r²SCAN+rVV10 single points on the same structures for 1099 steps of smaller fragments without spin. Its barriers differed from our DFT code's by a mean 0.004 eV (0.6% of their mean size), and by at most 0.03."], "outcome": "On the lowest proposed path DFT couldn't converge this step's saddle, so the barrier is only an estimate, which may be too high or too low. The top is no stationary point: DFT relaxed it with its reacting coordinates held where PET-MAD's path was highest, and with springs on any other bond within the adsorbate that was about to part. Its distances from the slab were held too, as a first relaxation slid away from that point or was otherwise unsound. ", "reaction_energy_eV": {"rev-vdW-DF2": 2.21, "r²SCAN+rVV10": 2.63, "optB88-vdW": 2.14, "RPBE": 2.31, "range": "0.49 eV, 21% of their mean size (0.49 eV without RPBE)", "signs": "agree"}, "in_rev-vdW-DF2": {"apart": {"Ta(Cp)*": "Ta to 5 Al", "H*": "H to 2 Al", "Ta*": "Ta to 6 Al and 1 Ta", "CpH*": "C to 1 Al (×2)"}, "at_the_top": {"bonds_to_the_slab_Å": {"Ta1–Ta(s)": [2.5], "Ta1–Al(s)": [2.71, 2.74, 2.74, 2.75, 3.4]}, "own_bonds_Å": {"C2–C4": 1.46, "C4–C6": 1.35, "C6–C8": 1.5, "C2–C10": 1.35, "C8–C10": 1.5}, "bader_charge_e": -0.49, "bader_charges_e": {"Ta1": -0.43, "C2": -0.04, "C4": -0.04, "C6": -0.06, "C8": 0.01, "C10": -0.06}, "work_function_eV": {"clean": 4.01, "with_it": 4.07}, "d_band_centre_of_the_bonded_atoms_when_clean_eV": 0.47, "largest_move_of_a_slab_atom_Å": 0.22, "wavenumbers_cm-1": "12i 21 26 36 46 58 76 111 153 303 506 644 675 795 797 866 908 910 919 947 999 1068 1070 1092 1214 1274 1328 1360 1490 1576 2924 2952 3084 3103 3115 3133"}}, "run_times": ["a search for a fragment's poses with the learned potential PET-MAD (95 atoms): 673 s on 16 vCPUs (AMD EPYC).", "a search for a step's saddles with the learned potential PET-MAD (96 atoms): 3,754 s on 16 vCPUs (AMD EPYC).", "rev-vdW-DF2 search for a saddle and its ends in our DFT code, with the learned potential PET-MAD choosing the steps (96 atoms): 1,719 s on 16 vCPUs (AMD EPYC).", "rev-vdW-DF2 relaxation of a slab in our DFT code (84 atoms): 35 s on 16 vCPUs (AMD EPYC).", "rev-vdW-DF2 single point on a slab in our DFT code, with a search for lower electronic states, 3 runs (84 to 96 atoms): 17 to 272 s each on 16 vCPUs (AMD EPYC).", "r²SCAN+rVV10 single point on a slab in our DFT code, with a search for lower electronic states, 2 runs (84 to 96 atoms): 101 to 239 s each on 16 vCPUs (AMD EPYC).", "optB88-vdW single point on a slab in our DFT code, with a search for lower electronic states, 2 runs (84 to 96 atoms): 38 to 109 s each on 16 vCPUs (AMD EPYC).", "RPBE single point on a slab in our DFT code, with a search for lower electronic states, 2 runs (84 to 96 atoms): 43 to 50 s each on 16 vCPUs (AMD EPYC).", "searches for saddles and their ends with a learned potential, and not DFT (96 atoms): 52 s on one shared H100.", "rev-vdW-DF2 relaxation of a held top in our DFT code, with the learned potential PET-MAD choosing the steps (96 atoms): 106 s on 16 vCPUs (Intel Xeon).", "rev-vdW-DF2 force constants of an adsorbate by finite differences in our DFT code, 2 runs (96 atoms): 990 to 1,391 s each on 16 vCPUs (AMD EPYC, Intel Xeon)."]}